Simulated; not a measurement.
{"formula": "TiCr6P4", "space_group": "P-6m2", "property": "relaxed structure and formation energy", "method": {"name": "r²SCAN", "program": "dft", "known_error": "On magnetic metals in our tests, it missed measured formation enthalpies by 0.08 eV per atom and volumes by 2% on average. Its competing phases and elements may have used any of our builds. Put on one zero, their energies agreed within 0.13 meV per atom in nine of ten, but about one magnetic run in fifty ended in another state."}, "notes": ["A learned potential took the relaxation's first steps, and DFT finished it. No distortion of lower symmetry was looked for, except any that an order of spins or orbitals brings, so the crystal may be unstable against one.", "The hull is built from a list of measured and predicted phases of these elements, in the same method. Most of those were relaxed by a learned potential and then loosely by DFT, which in a few left the potential's cell as it was.", "In our tests the cohesive energies of 22 transition metals missed by 0.4 eV per atom on average, and a compound carries its elements' errors in proportion.", "The states at the Fermi level are averaged over about 0.1 eV.", "A label such as Cr1 counts that element's sites, in the structure's order.", "Our list of phases has no other structure of this formula, so none was compared.", "r²SCAN puts the magnetic metals Cr, Fe and Co too low in energy beside many of their compounds, so one that has been made can seem unstable, most of all where that element is among its competing phases. In our tests, the formation energies of CoSb, Co₂P, Zr₂Co, HfCo₂, FeGe, FeSi and Cr₃Si lay about 0.1 to 0.2 eV per atom above measured ones, but those of Pt's alloys with Cr or Fe (CrPt₃, FePt, FePt₃ and Fe₃Pt) lay about as far below.", "r²SCAN can give a metal moments that are too large, or that the real one lacks, and can choose the wrong order."], "caution": "Some of these results are doubtful; see the notes after them.", "structure": {"cell": {"a": 7.079, "c": 3.208}, "sites": [["Ti", "1a", 0, 0, 0], ["Cr", "3j", 0.5389, 0.4611, 0], ["Cr", "3k", 0.1984, 0.8016, 0.5], ["P", "1c", "1/3", "2/3", 0], ["P", "3k", 0.8278, 0.1722, 0.5]], "relaxed_in": "r²SCAN", "before_relaxation": {"source": "a calculated one, made by putting other elements into a structure from the Materials Project or the Crystallography Open Database and relaxing it with the learned potential PET-OMat", "space_group": "P-6m2", "cell": {"a": 7.106, "c": 3.052}, "sites": [["Ti", "1a", 0, 0, 0], ["Cr", "3j", 0.5381, 0.4619, 0], ["Cr", "3k", 0.1973, 0.8027, 0.5], ["P", "1c", "1/3", "2/3", 0], ["P", "3k", 0.8251, 0.1749, 0.5]]}}, "values": {"formation_energy_eV_per_atom": -0.53, "energy_above_hull_meV_per_atom": 51, "cohesive_energy_eV_per_atom": 4.09, "band_gap_eV": 0.0, "states_at_fermi_level_per_eV_per_atom": 0.4, "unenhanced_sommerfeld_coefficient_mJ_per_K2_per_mol_of_atoms": 0.95, "density_g_per_cm3": 5.77, "volume_Å3_per_atom": 12.66, "magnetic_order": "antiferromagnetic", "kind_of_order_is_decided_in_this_method": true, "net_moment_μB_per_formula_unit": 0.0, "dimensions_of_bonding": 3, "is_polar": false, "nearest_neighbours_Å": {"Cr–P": 2.29, "Ti–P": 2.65}, "neighbours": {"Ti": "6 P at 2.65 Å, 6 Cr at 2.91 Å and 2 Ti at 3.21 Å [TiP₆ trigonal prism]", "Cr1": "5 P (4 at 2.42 and 1 at 2.52 Å) and 6 Cr (2 at 2.71 and 4 at 2.74 Å)", "Cr2": "4 P (2 at 2.29 and 2 at 2.30 Å), 6 Cr (4 at 2.74 and 2 at 2.87 Å) and 2 Ti at 2.91 Å [CrP₄ tetrahedron, angles 88 to 116°]", "P1": "9 Cr (6 at 2.30 and 3 at 2.52 Å)", "P2": "6 Cr (2 at 2.29 and 4 at 2.42 Å) and 2 Ti at 2.65 Å"}, "lowest_mixture_of_other_formulas": [{"formula": "Cr2P", "space_group": "P-62m", "share_of_atoms": 0.409, "formation_energy_eV_per_atom": -0.406, "structure_is_from": "the Materials Project"}, {"formula": "Cr4P3", "space_group": "C2/m", "share_of_atoms": 0.318, "formation_energy_eV_per_atom": -0.501, "structure_is_by_analogy": true}, {"formula": "TiCrP", "space_group": "P-62m", "share_of_atoms": 0.273, "formation_energy_eV_per_atom": -0.939, "structure_is_from": "the Materials Project"}], "energy_above_that_mixture_meV_per_atom": 51}, "notes_on_the_results": {"notes": ["Through its 6 P, Ti shares faces with 2 Ti, edges with 12 Cr, and corners with 12 Cr. Through its 5 P, Cr1 shares edges with 2 Ti and 8 Cr, and corners with 4 Ti and 12 Cr (Cr–P–Cr 120 to 136°). Through its 4 P, Cr2 shares edges with 2 Ti and 6 Cr, and corners with 14 Cr (Cr–P–Cr 88 to 138°).", "The formation energy is relative to ω-Ti (lower in r²SCAN than its usual form), antiferromagnetic bcc Cr and black P (measured enthalpies usually start from red P or else from white P, which lies higher).", "In its magnetic order, a distortion strains the crystal by up to 0.4% and shifts atoms by up to 0.10 Å, which is averaged out in the structure that is given."]}, "run_times": {"relaxation_and_ground_state": ["r²SCAN single point, 3 runs (11 atoms, spin-polarised): from 87 s (432 k-points, light settings) to 2.2 min (128 k-points) on 4 vCPUs (AMD EPYC), summing to 5.3 min.", "r²SCAN single point, 6 runs (spin-polarised, light settings): from 84 s to 6.0 min (both of those: 11 atoms, 432 k-points) on 16 vCPUs (AMD EPYC), summing to 23 min.", "r²SCAN single point (22 atoms, 216 k-points, spin-polarised, light settings): 7.0 min on 32 vCPUs (AMD EPYC).", "r²SCAN relaxation, 7 runs (spin-polarised): from 12 s (11 atoms, 324 k-points, 2 steps) to 89 s (22 atoms, 162 k-points, 7 steps) on 16 vCPUs (AMD EPYC), summing to 5.6 min.", "r²SCAN single point, 5 runs (11 atoms): from 14 s (432 k-points, light settings) to 53 s (735 k-points, spin-polarised) on 4 vCPUs (AMD EPYC), summing to 2.4 min.", "r²SCAN single point, 11 runs (spin-polarised): from 15 s (11 atoms, 324 k-points, light settings) to 64 s (22 atoms, 6×6×6 k-mesh, light settings) on 16 vCPUs (AMD EPYC), summing to 5.8 min.", "r²SCAN single point, with its SCF unconverged (22 atoms, 216 k-points, spin-polarised, light settings): 14 min on 16 vCPUs (AMD EPYC).", "r²SCAN single point with band energies (22 atoms, 320 k-points, bands at 222 k-points, spin-polarised): 2.9 min on 16 vCPUs (AMD EPYC).", "Together these used 18 vCPU-hours."]}}